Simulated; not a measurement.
{"material": "amorphous SiO₂/largely crystalline HfO₂ with an oxide layer of 50% W and 50% Zr, at 10.9×10¹⁴ cations/cm²", "family": "thinner and thicker dipole layers between amorphous silica and largely crystalline hafnia", "design": {"dopant": "Zr", "codopant": "W", "share": 50, "cations": 12}, "added_cations_1e14_per_cm2": {"W": 5.44, "Zr": 5.44}, "method": "Learned potentials made this structure. NEP89 quenched the two films, and PET-MAD relaxed them, and then, with every mass set to 25 u, melted the middle of the stack at 5000 K, held it at 3200 K for 4.5 ps, cooled it to 1400 K in 9 ps and then to 100 K, and relaxed it. r²SCAN at 500 eV (PAW, Γ point, dipole correction) then relaxed it for up to 12 steps, towards 0.12 eV/Å. Atoms tagged 0 stayed where the potentials put them, and those tagged 2 moved as one body. The undoped stacks' and crystalline oxides' values were calculated beforehand in the DFT code, with the same PAW files. A threshold shift is the vacuum step of a blank, which is the same stack with a layer of HfO₂, less this stack's. The blank's layer has as many cations as this one. What HSE06 adds to the blank is taken from a blank with eight. No cell was tested for whether bonds still join the silica to the hafnia.", "check_against_measurements": "At this dose the method failed its check. With La, Al and Y, mean shifts from the blank were 0.37 V off, where predicting no shift gives 0.29, though the three came out in the measured order. From the stack with no layer, which wasn't the check's zero, they were 0.20 V off. The measured values were interpolated or scaled from other doses, and the other elements and quantities are unchecked at this one. No measured shift was compared for W. No measured shift was compared for Zr.", "limits": "There is no silicon channel, gate metal or fixed charge, and the layer was put at the interface by hand. The potentials have no explicit long-range electrostatics. PET-MAD's energies favour large dipoles more than r²SCAN's do, so it probably exaggerates differences between layers. The slab's free faces can set its gap. The melt's height is fixed by an assumed volume for each oxide, which the added thickness mostly repeats.", "note": "This is one small glass. Its step scatters from glass to glass by 0.6 to 1.2 V, depending on the layer, so only the mean of many is a prediction. A state's shares are as the DFT code divides it among the atoms, and another division would give other shares.", "zero_of_the_shifts": "The blank only adds HfO₂ to HfO₂, which should shift nothing, yet its vacuum step lies 0.41 ± 0.05 V from that of the stack with no layer, for an unknown cause. So the zero of these shifts is unsure by about that much, and those from the blank were mostly more negative than the measured ones. This layer's mean shift is negative from the blank and positive from the stack with no layer, so the calculation doesn't show which way it moves a threshold.", "threshold_shift_of_all_cells_V": {"mean": -0.16, "standard_error": 0.068, "cells": 128, "mean_from_the_stack_with_no_layer": 0.25}, "r2SCAN": {"vacuum_step_hafnia_less_silica_eV": -1.617, "slab_gap_eV": 2.934, "highest_filled_state_shares": {"Si": 0.02, "O": 0.96, "Hf": 0.0, "W": 0.0, "Zr": 0.02}, "lowest_empty_state_shares": {"Si": 0.0, "O": 0.38, "Hf": 0.03, "W": 0.55, "Zr": 0.04}, "threshold_shift_V": 0.188, "largest_force_left_eV_per_angstrom": 0.077, "dopants": {"W": {"effective_coordination_number": 4.66, "oxygen_bond_angstrom": 1.845, "share_of_its_oxygens_on_Si": 0.04, "share_of_its_oxygens_on_Hf": 0.27}, "Zr": {"effective_coordination_number": 5.3, "oxygen_bond_angstrom": 2.079, "share_of_its_oxygens_on_Si": 0.21, "share_of_its_oxygens_on_Hf": 0.21}}, "Si_O_Si_bridges": 45, "oxygens_on_one_Si": 6, "O_O_bonds": 0}, "structure_from_the_learned_potentials": {"cell_angstrom": [10.5, 10.5, 32.0], "elements": "Si Si O O O Si O Si Si O O Si O O Si O O O O O O Si O O Si Si Si Si O O O Si O O O O Si O Si O O O O O Si O O O Si O O Si O Si O O Si O O O Si O Si O O O O O Si O Si O O O O Hf O Hf O Hf O O Hf O Hf Hf O O Hf O O O Hf O Hf O Hf O O O Hf O Hf O Hf Hf O Hf O O O O O O O O O O O O Hf O O O O Hf Hf O O Hf O O O Hf Hf Hf O Hf O O Hf O O O O W O O O O Zr O O O O O O Zr O O Zr Zr Zr O W W W O O O W O O O O O O O O O O Zr O W O O", "tags": "011011000100011110110110101111011001110111111100100100111010000011000100212111112222122221121212211111221112212111212121221212121222212221112211111111111111111111111111111111111111111111", "positions_angstrom": [[5.265, 9.789, 6.378], [7.558, 5.745, 9.394], [1.292, 6.06, 13.579], [4.364, 3.748, 6.783], [8.51, 5.044, 10.512], [1.2, 4.505, 14.044], [2.082, 4.79, 7.433], [4.171, 7.804, 8.391], [0.012, 1.104, 7.105], [2.901, 9.371, 12.036], [4.382, 6.175, 8.11], [0.307, 8.926, 6.113], [2.952, 1.602, 7.588], [8.515, 9.675, 16.693], [9.172, 8.695, 11.429], [7.62, 3.521, 13.755], [6.364, 5.406, 12.436], [5.263, 8.869, 7.755], [9.774, 2.645, 11.139], [9.328, 10.326, 11.388], [6.665, 4.502, 8.903], [3.308, 7.984, 11.322], [1.8, 2.934, 9.327], [0.81, 10.486, 6.216], [9.904, 1.209, 12.081], [8.231, 9.89, 6.35], [0.793, 6.554, 12.1], [5.413, 5.975, 11.218], [2.318, 3.614, 13.266], [1.022, 0.893, 12.171], [0.596, 0.721, 8.603], [6.474, 3.766, 12.633], [10.238, 3.878, 13.752], [3.448, 6.298, 5.742], [4.139, 8.991, 5.452], [7.792, 8.136, 12.024], [2.492, 0.412, 11.703], [6.578, 3.01, 11.166], [2.056, 1.378, 8.921], [2.031, 7.041, 11.186], [9.358, 8.198, 9.907], [3.932, 4.118, 17.79], [6.419, 6.67, 10.139], [5.051, 3.351, 13.23], [9.906, 4.201, 10.506], [3.558, 1.417, 12.382], [1.498, 8.148, 5.322], [10.365, 4.466, 8.91], [8.856, 4.435, 14.413], [6.758, 9.815, 5.691], [2.825, 8.132, 7.533], [5.768, 3.53, 9.818], [8.307, 6.558, 8.202], [2.994, 7.885, 5.925], [3.944, 8.273, 9.882], [2.728, 0.542, 10.099], [3.621, 2.669, 13.385], [8.932, 0.849, 6.742], [10.337, 7.858, 12.248], [9.318, 9.075, 5.424], [3.603, 5.219, 7.003], [0.397, 2.699, 6.994], [4.455, 2.186, 7.389], [5.073, 0.924, 6.552], [4.722, 4.632, 10.535], [0.345, 5.161, 11.403], [5.297, 2.321, 8.788], [10.45, 8.149, 7.532], [1.056, 3.74, 8.103], [4.481, 7.053, 11.99], [9.045, 8.014, 8.361], [8.076, 9.159, 7.783], [2.141, 5.746, 26.618], [1.947, 7.084, 22.672], [9.136, 5.746, 26.615], [9.116, 8.562, 21.267], [3.806, 4.704, 15.238], [3.851, 6.256, 22.628], [6.331, 3.12, 19.208], [7.61, 0.779, 22.604], [9.13, 2.937, 26.674], [2.135, 0.496, 26.624], [0.388, 1.788, 26.252], [0.391, 0.534, 24.669], [5.53, 3.711, 20.944], [9.143, 9.625, 25.155], [9.141, 0.497, 26.626], [0.387, 3.26, 24.866], [3.888, 7.036, 26.25], [4.063, 2.462, 21.582], [9.143, 7.153, 22.82], [5.638, 8.186, 26.678], [7.386, 6.043, 22.545], [5.634, 0.496, 26.611], [8.934, 3.393, 21.022], [7.396, 0.529, 24.668], [2.139, 4.374, 25.147], [6.944, 2.448, 21.786], [0.321, 4.277, 21.164], [9.393, 1.886, 22.373], [3.813, 0.699, 22.577], [5.653, 10.163, 23.081], [9.134, 4.371, 25.149], [7.374, 5.782, 24.668], [0.274, 5.926, 22.478], [1.927, 8.441, 21.006], [7.882, 7.389, 15.881], [5.631, 4.376, 25.151], [2.141, 2.938, 26.675], [9.24, 9.883, 23.033], [2.138, 8.188, 26.676], [2.646, 0.985, 16.728], [2.253, 9.872, 22.769], [5.438, 6.93, 14.749], [7.393, 8.506, 24.866], [7.39, 7.44, 21.046], [5.634, 5.744, 26.629], [1.276, 1.72, 20.608], [3.876, 0.527, 24.663], [7.455, 6.848, 18.397], [5.639, 9.618, 25.147], [5.631, 2.936, 26.675], [4.079, 6.716, 17.353], [3.89, 8.503, 24.858], [5.309, 5.484, 19.527], [3.883, 1.787, 26.244], [2.142, 3.324, 21.562], [3.886, 3.25, 24.85], [2.068, 1.899, 23.009], [7.388, 7.036, 26.252], [0.391, 8.506, 24.856], [0.393, 5.784, 24.663], [7.381, 3.256, 24.856], [0.489, 0.652, 22.466], [0.391, 7.04, 26.246], [2.14, 9.624, 25.149], [3.893, 5.78, 24.666], [5.804, 8.678, 21.432], [3.89, 8.025, 21.61], [2.151, 4.648, 23.08], [7.384, 1.79, 26.246], [9.144, 8.186, 26.678], [7.498, 9.953, 21.189], [5.52, 4.724, 22.807], [9.18, 1.208, 13.551], [3.44, 5.695, 18.949], [4.788, 0.056, 20.88], [0.206, 7.227, 20.824], [9.056, 4.347, 16.029], [1.137, 2.845, 17.817], [1.847, 0.896, 18.816], [3.913, 1.4, 18.824], [7.453, 4.814, 20.854], [2.616, 9.75, 19.538], [8.423, 1.597, 16.916], [4.56, 9.792, 17.205], [9.005, 4.584, 22.942], [7.308, 7.418, 13.826], [0.299, 9.776, 21.006], [5.372, 8.634, 19.412], [7.959, 0.5, 15.066], [10.474, 4.566, 17.489], [2.726, 3.139, 16.599], [6.653, 0.414, 18.631], [8.776, 0.508, 18.312], [4.19, 0.327, 15.729], [5.006, 10.377, 18.991], [8.861, 1.643, 19.707], [3.603, 2.093, 14.911], [8.626, 5.937, 13.895], [4.907, 5.809, 16.017], [2.803, 7.201, 19.578], [5.92, 0.872, 15.377], [6.341, 4.928, 16.599], [1.331, 4.385, 15.682], [7.481, 9.362, 14.259], [5.719, 7.217, 22.946], [1.748, 5.243, 18.435], [9.096, 4.24, 18.93], [3.734, 9.67, 14.586], [8.799, 9.076, 19.022], [7.105, 4.754, 18.566], [3.394, 4.89, 20.822], [8.599, 7.822, 17.454], [0.043, 0.293, 18.073], [10.052, 6.775, 17.443]]}, "structure_after_r2SCAN": {"cell_angstrom": [10.5, 10.5, 32.0], "elements": "Si Si O O O Si O Si Si O O Si O O Si O O O O O O Si O O Si Si Si Si O O O Si O O O O Si O Si O O O O O Si O O O Si O O Si O Si O O Si O O O Si O Si O O O O O Si O Si O O O O Hf O Hf O Hf O O Hf O Hf Hf O O Hf O O O Hf O Hf O Hf O O O Hf O Hf O Hf Hf O Hf O O O O O O O O O O O O Hf O O O O Hf Hf O O Hf O O O Hf Hf Hf O Hf O O Hf O O O O W O O O O Zr O O O O O O Zr O O Zr Zr Zr O W W W O O O W O O O O O O O O O O Zr O W O O", "tags": "011011000100011110110110101111011001110111111100100100111010000011000100212111112222122221121212211111221112212111212121221212121222212221112211111111111111111111111111111111111111111111", "positions_angstrom": [[5.265, 9.789, 6.378], [7.554, 5.749, 9.395], [1.344, 6.121, 13.548], [4.364, 3.748, 6.783], [8.517, 5.061, 10.51], [1.354, 4.549, 13.972], [2.082, 4.79, 7.433], [4.171, 7.804, 8.391], [0.012, 1.104, 7.105], [2.986, 9.407, 12.042], [4.382, 6.175, 8.11], [0.307, 8.926, 6.113], [2.952, 1.602, 7.588], [8.7, 9.814, 16.686], [9.222, 8.773, 11.394], [7.78, 3.563, 13.727], [6.425, 5.412, 12.432], [5.263, 8.869, 7.755], [9.833, 2.693, 11.131], [9.407, 10.394, 11.347], [6.665, 4.502, 8.903], [3.342, 8.005, 11.323], [1.801, 2.933, 9.323], [0.81, 10.486, 6.216], [9.997, 1.265, 12.05], [8.231, 9.89, 6.35], [0.806, 6.618, 12.086], [5.437, 5.964, 11.241], [2.509, 3.76, 13.145], [1.107, 0.939, 12.158], [0.596, 0.721, 8.603], [6.609, 3.784, 12.616], [10.406, 3.876, 13.701], [3.448, 6.298, 5.742], [4.139, 8.991, 5.452], [7.827, 8.246, 11.987], [2.577, 0.446, 11.704], [6.662, 3.014, 11.148], [2.056, 1.378, 8.921], [2.026, 7.12, 11.159], [9.399, 8.221, 9.894], [4.498, 4.33, 17.678], [6.422, 6.672, 10.149], [5.221, 3.314, 13.251], [9.926, 4.244, 10.502], [3.634, 1.456, 12.397], [1.498, 8.148, 5.322], [10.365, 4.466, 8.91], [9.036, 4.482, 14.35], [6.758, 9.815, 5.691], [2.825, 8.132, 7.533], [5.795, 3.517, 9.827], [8.307, 6.558, 8.202], [2.994, 7.885, 5.925], [3.974, 8.282, 9.88], [2.77, 0.571, 10.095], [3.742, 2.743, 13.354], [8.932, 0.849, 6.742], [10.353, 7.929, 12.259], [9.318, 9.075, 5.424], [3.603, 5.219, 7.003], [0.397, 2.699, 6.994], [4.455, 2.186, 7.389], [5.073, 0.924, 6.552], [4.752, 4.606, 10.566], [0.353, 5.235, 11.377], [5.297, 2.321, 8.788], [10.45, 8.149, 7.532], [1.056, 3.74, 8.103], [4.474, 7.027, 11.988], [9.045, 8.014, 8.361], [8.076, 9.159, 7.783], [2.487, 5.954, 26.559], [2.284, 7.273, 22.602], [9.483, 5.954, 26.555], [9.445, 8.744, 21.196], [4.001, 4.907, 15.226], [4.192, 6.427, 22.566], [6.655, 3.274, 19.158], [7.946, 0.956, 22.538], [9.476, 3.144, 26.615], [2.482, 0.703, 26.565], [0.734, 1.995, 26.193], [0.738, 0.742, 24.609], [5.878, 3.873, 20.899], [9.49, 9.833, 25.095], [9.488, 0.705, 26.566], [0.733, 3.468, 24.806], [4.235, 7.243, 26.191], [4.408, 2.654, 21.576], [9.475, 7.344, 22.759], [5.985, 8.393, 26.618], [7.722, 6.227, 22.476], [5.98, 0.703, 26.551], [9.278, 3.573, 20.948], [7.743, 0.736, 24.609], [2.486, 4.581, 25.088], [7.276, 2.632, 21.746], [0.661, 4.463, 21.102], [9.731, 2.059, 22.282], [4.148, 0.89, 22.534], [5.998, 10.342, 23.022], [9.48, 4.579, 25.089], [7.721, 5.99, 24.609], [0.607, 6.115, 22.416], [2.26, 8.588, 20.914], [8.383, 7.503, 15.776], [5.978, 4.583, 25.092], [2.487, 3.146, 26.616], [9.583, 10.074, 22.964], [2.485, 8.396, 26.617], [2.874, 1.24, 16.799], [2.606, 10.051, 22.687], [5.732, 7.056, 14.726], [7.74, 8.714, 24.806], [7.722, 7.619, 20.983], [5.98, 5.951, 26.57], [1.59, 1.891, 20.584], [4.223, 0.734, 24.604], [7.735, 6.998, 18.274], [5.986, 9.825, 25.088], [5.978, 3.144, 26.616], [4.523, 6.937, 17.335], [4.236, 8.71, 24.798], [5.67, 5.694, 19.487], [4.23, 1.994, 26.185], [2.478, 3.492, 21.514], [4.232, 3.458, 24.79], [2.39, 2.084, 22.967], [7.734, 7.243, 26.193], [0.738, 8.714, 24.796], [0.74, 5.991, 24.604], [7.728, 3.464, 24.796], [0.827, 0.826, 22.398], [0.738, 7.247, 26.187], [2.487, 9.832, 25.09], [4.239, 5.987, 24.607], [6.124, 8.852, 21.358], [4.225, 8.123, 21.462], [2.518, 4.844, 23.006], [7.731, 1.997, 26.187], [9.49, 8.393, 26.618], [7.826, 10.139, 21.121], [5.853, 4.918, 22.739], [9.304, 1.272, 13.527], [3.845, 5.851, 18.853], [5.088, 0.222, 20.846], [0.523, 7.396, 20.766], [9.296, 4.474, 15.971], [1.373, 3.032, 17.881], [2.072, 1.027, 18.791], [4.181, 1.616, 18.842], [7.791, 4.984, 20.787], [2.967, 9.901, 19.463], [8.684, 1.745, 16.867], [4.745, 10.001, 17.179], [9.346, 4.777, 22.88], [7.561, 7.523, 13.82], [0.646, 9.949, 20.922], [5.679, 8.838, 19.353], [8.096, 0.619, 15.043], [10.745, 4.727, 17.389], [3.0, 3.419, 16.694], [6.916, 0.587, 18.57], [9.017, 0.656, 18.262], [4.335, 0.539, 15.715], [5.249, 10.574, 18.947], [9.143, 1.806, 19.646], [3.669, 2.271, 14.915], [8.795, 5.952, 13.767], [5.213, 5.914, 15.995], [2.963, 7.246, 19.46], [6.056, 1.051, 15.313], [6.705, 5.05, 16.455], [1.528, 4.392, 15.592], [7.642, 9.474, 14.264], [6.048, 7.407, 22.888], [2.294, 5.281, 17.991], [9.385, 4.393, 18.845], [3.791, 9.88, 14.609], [9.121, 9.206, 18.978], [7.407, 4.875, 18.452], [3.717, 5.005, 20.676], [8.933, 7.954, 17.407], [0.293, 0.443, 18.012], [10.404, 6.911, 17.489]]}, "run_times": ["melt and quench of 2 cells with the learned potential PET-MAD, 64 runs (186 atoms): 4,592 to 6,851 s each on 4 vCPUs (AMD EPYC).", "r²SCAN relaxation, 128 runs (186 atoms): 148 to 1,033 s each on 16 vCPUs (AMD EPYC, Intel Xeon).", "HSE06 single point, 4 runs (186 atoms): 611 to 1,264 s each on 16 vCPUs (AMD EPYC, Intel Xeon)."]}